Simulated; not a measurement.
{"fragment": "SiI2N(C(CH3)(NCH(CH3)2))(CH(CH3)2)", "formula": "SiC8H17N2I2", "face": "CoSi₂(111)", "about": "Part of a network of reactions for the thermal atomic layer deposition of CoSi2 on itself. The slab was cut from the crystal at rev-vdW-DF2's lattice (a = 5.349 Å), and is 10.7 Å thick, with its lowest 50% of atoms held and Si outermost. In rev-vdW-DF2 it had the lowest surface energy of 18 endings of 9 low-index faces that aren't polar, each in its smallest cell, at chemical potentials midway between those of the film's equilibria with its two neighbouring solids. In rev-vdW-DF2's tests of this slab with Cl, CO and an adatom, a finer k-mesh than the energies' moved an energy of adsorption by up to 0.02 eV (1.6%), a wider cell (where the site was the same) by 0.01 eV (1.2%), and more held layers by 0.09 eV (7.5%), where the percentages are of those energies' mean size.", "method": "Plane-wave PAW DFT. rev-vdW-DF2 made the structures and vibrations, from starts that learned potentials proposed, and r²SCAN+rVV10, optB88-vdW and RPBE are single points on those structures. optB88-vdW is close kin to rev-vdW-DF2, so their agreement shows little, and RPBE has no dispersion, so it binds large fragments too weakly. A star marks what is adsorbed. Each fragment is alone in its cell on a clean face, where a film that grows is crowded and rough. Energies are electronic, with no zero-point energy unless they say so. The slab is Co48Si96, with its lowest 72 atoms held, in a cell of 1.49 nm² by 30 Å, with a dipole correction. Its k-mesh is 2×2 shifted for structures and 3×3 shifted for energies, which are extrapolated from a Gaussian smearing of 0.2 eV. Each energy had a search for lower electronic states. rev-vdW-DF2's also tested for a magnet, and the other methods have spin only where it found one. Free molecules and solids were relaxed in rev-vdW-DF2 too, in cells and meshes of their own, and each method has one cutoff for them and the slab. Atoms count as bonded within 1.22 times the sum of their covalent radii plus 0.1 Å, and hollows of different stacking aren't told apart. Wavenumbers are with the slab held still, so by the reduced mass the stretch of a bond to one of its atoms is too low, by up to about half where that atom is much the lighter.", "search": "The learned potential PET-MAD relaxed 112 starts, which were made by docking it at random sites. It then tried 96 changes to the lowest. Another learned potential relaxed 144 more starts. DFT relaxed 4 of the proposed structures.", "known_errors": ["Against 9 binding energies of H, O and small molecules on Ru, Rh and Ir, derived from measurements, the mean absolute error was 0.33 eV (29% of the mean size) in rev-vdW-DF2, 0.49 (43%) in r²SCAN+rVV10, 0.33 (29%) in optB88-vdW and 0.29 (25%) in RPBE. In rev-vdW-DF2, all of them were too strong. RPBE's error is mostly that of NH₃ and two alkanes, which it binds too weakly or not at all. In rev-vdW-DF2, 7 differences between them of over 0.2 eV (0.61 on average) were 25% off, and 100% had the right sign. So rev-vdW-DF2 missed our pass mark (0.2 eV and 25%, with differences under 50% off and 85% right in sign). Trends between faces are barely tested. No measured case had a halogen, a precursor or a large ligand, or was on Mo or a compound.", "A random 75 early fragments were searched again, about three times as hard and from another seed. In rev-vdW-DF2 that found a state over 0.1 eV lower (3% of a mean formation energy) in 6 of them, by at most 0.8 eV. The larger ones among them had had about 50 to 65 starts on PET-MAD, where later ones have 112."], "first_starts_that_became_something_else_on_PET-MAD": {"SiIN(C(CH3)(NCH(CH3)2))(CH(CH3)2)* + I*": 17, "[CH3][CH]([CH3])[N]1[C]2([CH3])[N]([CH]([CH3])[CH3])[Si]12[I]* + I*": 9, "[CH3][CH]([CH3])[N]1[C]2([CH3])[N]([CH]([CH3])[CH3])[Si]12([I])[I]*": 5, "SiN(C(CH3)(NCH(CH3)2))(CH(CH3)2)* + 2 I*": 5, "others": 16}, "formation_energy_eV": {"reaction": "8 CH4(g) + 2 NH3(g) + SiH4(g) + 2 HI(g) → SiI2N(C(CH3)(NCH(CH3)2))(CH(CH3)2)* + 13.5 H2(g)", "rev-vdW-DF2": 2.87, "r²SCAN+rVV10": 3.51, "optB88-vdW": 2.67, "RPBE": 7.33, "range": "4.66 eV, 114% of their mean size (0.84 eV without RPBE)", "signs": "agree"}, "in_rev-vdW-DF2": {"bonded": "N to 1 Si; Si to 1 Co and 2 Si", "bonds_to_the_slab_Å": {"N6–Si(s)": [1.95], "Si28–Co(s)": [2.21], "Si28–Si(s)": [2.83, 2.87]}, "own_bonds_Å": {"C1–C5": 1.5, "C5–N6": 1.33, "N6–C7": 1.5, "C7–C9": 1.53, "C7–C13": 1.54, "C5–N17": 1.36, "N17–C18": 1.5, "C18–C20": 1.54, "C18–C24": 1.53, "N17–Si28": 1.83, "Si28–I29": 2.61, "Si28–I30": 2.6}, "bader_charge_e": -0.33, "bader_charges_e": {"C1": 0.02, "C5": 1.02, "N6": -1.34, "C7": 0.3, "C9": 0.02, "C13": 0.01, "N17": -1.4, "C18": 0.31, "C20": 0.02, "C24": 0.02, "Si28": 1.37, "I29": -0.4, "I30": -0.44}, "work_function_eV": {"clean": 5.15, "with_it": 4.2}, "d_band_centre_of_the_bonded_atoms_when_clean_eV": -1.25, "largest_move_of_a_slab_atom_Å": 0.35, "poses_and_their_eV_above_it_on_the_structures_mesh": [["N to 1 Si; Si to 1 Co and 2 Si", 0.0], ["C to 1 Si; N to 1 Co and 1 Si; Si to 1 Co and 3 Si", 0.52]], "structure_Å": "C1 0.00 0.00 4.46; H2 -0.21 -0.81 5.15; H3 1.09 0.14 4.40; H4 -0.43 0.92 4.87; C5 -0.61 -0.28 3.11; N6 -0.76 0.69 2.21; C7 -0.43 2.12 2.53; H8 -0.41 2.58 1.53; C9 -1.56 2.83 3.28; H10 -1.70 2.44 4.30; H11 -2.51 2.73 2.74; H12 -1.31 3.90 3.36; C13 0.96 2.41 3.12; H14 1.71 1.70 2.76; H15 1.26 3.41 2.78; H16 0.97 2.41 4.22; N17 -1.07 -1.53 2.86; C18 -0.46 -2.75 3.50; H19 -0.82 -3.56 2.85; C20 -0.95 -3.06 4.93; H21 -0.27 -2.67 5.69; H22 -0.99 -4.15 5.06; H23 -1.96 -2.67 5.11; C24 1.06 -2.77 3.40; H25 1.41 -3.78 3.69; H26 1.55 -2.05 4.07; H27 1.39 -2.59 2.37; Si28 -2.57 -1.68 1.83; I29 -3.70 -3.81 2.86; I30 -4.12 -0.05 3.12; Si(s) -1.22 0.47 0.34; Co(s) -2.39 -1.44 -0.36; Si(s) -4.68 -1.46 -0.05; Si(s) -1.26 -3.43 -0.04"}, "run_times": ["a search for a fragment's poses with the learned potential PET-MAD (174 atoms): 3,118 s on 16 vCPUs (Intel Xeon).", "relaxations with a learned potential, and not DFT (174 atoms): 39 s on one shared H100.", "rev-vdW-DF2 relaxation of a slab, 5 runs (144 to 174 atoms): 66 to 1,300 s each on 16 vCPUs (AMD EPYC, Intel Xeon).", "rev-vdW-DF2 single point on a slab, with a search for lower electronic states, 3 runs (144 to 174 atoms): 41 to 2,550 s each on 16 vCPUs (AMD EPYC, Intel Xeon).", "r²SCAN+rVV10 single point on a slab, with a search for lower electronic states, 2 runs (144 to 174 atoms): 256 to 685 s each on 16 vCPUs (AMD EPYC, Intel Xeon).", "optB88-vdW single point on a slab, with a search for lower electronic states, 2 runs (144 to 174 atoms): 76 to 123 s each on 16 vCPUs (AMD EPYC, Intel Xeon).", "RPBE single point on a slab, with a search for lower electronic states, 2 runs (144 to 174 atoms): 65 to 73 s each on 16 vCPUs (AMD EPYC).", "rev-vdW-DF2 force constants of an adsorbate by finite differences in the DFT code, 5 runs (174 atoms): 1,269 to 2,123 s each on 16 vCPUs (AMD EPYC, Intel Xeon)."]}